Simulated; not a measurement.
{"step": "COOH* → CO* + OH*", "face": "C49-TiSi₂(021)", "about": "Part of a network of reactions for the thermal atomic layer deposition of TiSi2 on itself. The slab was cut from the crystal at rev-vdW-DF2's lattice (a = 3.537, b = 13.585, c = 3.572 Å), and is 8.6 Å thick, with its lowest 56% of atoms held and Si outermost. In rev-vdW-DF2 it had the lowest surface energy, by only 0.1%, of 34 endings of 9 low-index faces that aren't polar, each in its smallest cell, at chemical potentials midway between those of the film's equilibria with its two neighbouring solids. In rev-vdW-DF2's tests of this slab with Cl, CO and an adatom, a finer k-mesh than the energies' moved an energy of adsorption by up to 0.010 eV (0.7%), a wider cell (where the site was the same) by 0.01 eV (0.8%), and more held layers by 0.04 eV (3.3%), where the percentages are of those energies' mean size. By rev-vdW-DF2's static energies this ending would take up more Si even at the film's Si-poor limit, so a lone fragment here binds to a face that would probably be partly covered. The solid TiSi2 of a cycle's reactions is the usual form, against which this one's static energy is -0.015 eV an atom in rev-vdW-DF2. The film is taken to be this form of the crystal, though it may grow in another, or be amorphous.", "method": "Plane-wave PAW DFT in our DFT code. rev-vdW-DF2 made the structures and vibrations, from starts that learned potentials proposed, and r²SCAN+rVV10, optB88-vdW and RPBE are single points on those structures. optB88-vdW is close kin to rev-vdW-DF2, so their agreement shows little, and RPBE has no dispersion, so it binds large fragments too weakly. A star marks what is adsorbed. Each fragment is alone in its cell on a clean face, where a film that grows is crowded and rough. Energies are electronic, with no zero-point energy unless they say so. The slab is Ti30Si60, with its lowest 50 atoms held, in a cell of 1.36 nm² by 25 Å, with a dipole correction. Its k-mesh is 2×2 shifted for structures and 3×3 for energies, which are extrapolated from a Gaussian smearing of 0.2 eV. Each energy had a search for lower electronic states. rev-vdW-DF2's also tested for a magnet, and the other methods have spin only where it found one. Wavenumbers are with the slab held still, so by the reduced mass the stretch of a bond to one of its atoms is too low, by up to about half where that atom is much the lighter. Reactants and products are each at their lowest found, and apart, from runs that aren't among those timed here. Atoms count as bonded within 1.22 times the sum of their covalent radii plus 0.1 Å, and hollows of different stacking aren't told apart.", "search": "The learned potential PET-MAD began 18 scans and 40 guesses with the bonds half made, and refined the lowest, which it also tried at 24 other places. Another learned potential climbed from 32 copies of the lowest tops. DFT tried 3 of the lowest paths, and a lower one may exist. Moves between sites and conformers are taken to be faster than the step. One calculator jumped between all these structures, which is the likely cause of any warning on its trajectory's energy.", "known_errors": ["Against 15 barriers of small molecules on Ru, Rh, Ir and NiAl, derived from measurements (three are those of functionals that match molecular beams, one of them RPBE), the mean absolute error was 0.41 eV (46% of the mean size) in rev-vdW-DF2, 0.50 (55%) in r²SCAN+rVV10, 0.35 (39%) in optB88-vdW and 0.16 (18%) in RPBE. On average rev-vdW-DF2 put the 7 from the gas 0.56 eV (77%) too low, the 5 splittings on the surface 0.29 eV (31%) too low and the 3 recombinations 0.28 eV (22%) too high. In rev-vdW-DF2, 29 differences between them of over 0.2 eV (0.87 on average) were 58% off, and 86% had the right sign. So rev-vdW-DF2 missed our pass mark (0.2 eV and 25%, with differences under 50% off and 85% right in sign). RPBE met it. Trends between faces are barely tested. No measured case had a halogen, a precursor or a large ligand, or was on Mo or a silicide.", "A random 162 steps were searched again on PET-MAD alone, about three times as hard and from another seed. In rev-vdW-DF2 its top was over 0.1 eV lower (about 14% of a typical barrier) in 24, and that much higher in 11. Only 10 of the lower ones were converged saddles that lead to the products, and those were at most 0.5 eV lower.", "As a test of the program alone, VASP made r²SCAN+rVV10 single points on the same structures for 1099 steps of smaller fragments without spin. Its barriers differed from our DFT code's by a mean 0.004 eV (0.6% of their mean size), and by at most 0.03."], "outcome": "The top is a saddle that was converged on DFT's forces, with a negative curvature along its mode. DFT relaxations from its two sides gave the structures before and after it. Those could stop at 0.05 eV/Å, so either may be a shelf and no true minimum.", "top_above_the_reactants_eV": {"rev-vdW-DF2": 0.86, "r²SCAN+rVV10": 0.95, "optB88-vdW": 0.8, "RPBE": 0.83, "range": "0.15 eV, 17% of their mean size (0.15 eV without RPBE)"}, "reaction_energy_eV": {"rev-vdW-DF2": -0.77, "r²SCAN+rVV10": -0.77, "optB88-vdW": -0.81, "RPBE": -0.74, "range": "0.07 eV, 9% of their mean size (0.04 eV without RPBE)", "signs": "agree"}, "rates": {"about": "By transition-state theory, at kT/h over the highest in free energy of the top and the two sides, with no tunnelling, diffusion or count of equivalent paths. Where two fragments meet, a constant is per site, and is to be multiplied by both coverages. The adsorbate's atoms vibrate harmonically on a rigid slab, with imaginary modes and those under 50 cm⁻¹ raised to that, which understates the entropy of what is loosely bound.", "°C": [200, 300, 400], "forward": {"rev-vdW-DF2_zero_point_change_to_the_top_eV": -0.11, "rev-vdW-DF2_prefactor_over_the_top_at_300_°C_per_s": "3.1e+13", "log10_rate_constant_per_s": {"rev-vdW-DF2": [5.3, 6.9, 8.0], "r²SCAN+rVV10": [4.4, 6.1, 7.3], "optB88-vdW": [6.1, 7.5, 8.5], "RPBE": [5.7, 7.2, 8.2], "range": [1.7, 1.4, 1.2], "range_without_RPBE": [1.7, 1.4, 1.2]}}, "backward": {"rev-vdW-DF2_zero_point_change_to_the_top_eV": -0.04, "rev-vdW-DF2_prefactor_over_the_top_at_300_°C_per_s": "8.7e+12", "log10_rate_constant_per_s": {"rev-vdW-DF2": [-4.1, -1.1, 1.1], "r²SCAN+rVV10": [-5.0, -1.8, 0.4], "optB88-vdW": [-3.8, -0.8, 1.3], "RPBE": [-3.4, -0.5, 1.5], "range": [1.6, 1.3, 1.1], "range_without_RPBE": [1.2, 1.0, 0.9]}}}, "in_rev-vdW-DF2": {"apart": {"COOH*": "O to 1 Ti; C to 1 Si", "CO*": "C to 1 Ti", "OH*": "O to 1 Si and 1 Ti"}, "along_the_path": {"before": {"eV_against_the_top_on_the_structures_mesh": -0.55, "parting_C2–O3_Å": 1.42, "bonded": "C to 1 Si; O to 1 Ti"}, "top": {"eV_against_the_top_on_the_structures_mesh": 0.0, "parting_C2–O3_Å": 2.18, "bonded": "C to 1 Si; O to 1 Ti"}, "after": {"eV_against_the_top_on_the_structures_mesh": -0.9, "parting_C2–O3_Å": 3.11, "bonded": "C to 2 Si; O to 1 Si and 1 Ti"}}, "at_the_top": {"bonds_to_the_slab_Å": {"C2–Si(s)": [1.86], "O3–Ti(s)": [1.93]}, "own_bonds_Å": {"O1–C2": 1.15, "O3–H4": 0.98}, "bader_charge_e": -0.97, "bader_charges_e": {"O1": -1.06, "C2": 0.65, "O3": -1.11, "H4": 0.55}, "work_function_eV": {"clean": 4.95, "with_it": 4.84}, "d_band_centre_of_the_bonded_atoms_when_clean_eV": 1.01, "largest_move_of_a_slab_atom_Å": 0.64, "wavenumbers_cm-1": "76i 46 117 190 245 334 364 369 480 651 1979 3613", "structure_Å": "O1 0.00 0.00 2.64; C2 -0.02 0.14 1.50; O3 1.13 1.92 0.95; H4 0.59 2.60 1.39; Si(s) -0.35 0.01 -0.33; Ti(s) 1.71 2.42 -0.83"}}, "run_times": ["a search for a fragment's poses with the learned potential PET-MAD (94 atoms): 568 s on 16 vCPUs (AMD EPYC).", "a search for a step's saddles with the learned potential PET-MAD (94 atoms): 1,508 s on 16 vCPUs (AMD EPYC).", "rev-vdW-DF2 search for a saddle and its ends in our DFT code, with the learned potential PET-MAD choosing the steps, 2 runs (94 atoms): 594 to 648 s each on 16 vCPUs (AMD EPYC).", "rev-vdW-DF2 relaxation of a slab in our DFT code (90 atoms): 52 s on 16 vCPUs (Intel Xeon).", "rev-vdW-DF2 single point on a slab in our DFT code, with a search for lower electronic states, 3 runs (90 to 94 atoms): 31 to 467 s each on 16 vCPUs (AMD EPYC, Intel Xeon).", "r²SCAN+rVV10 single point on a slab in our DFT code, with a search for lower electronic states, 2 runs (90 to 94 atoms): 119 to 335 s each on 16 vCPUs (AMD EPYC, Intel Xeon).", "optB88-vdW single point on a slab in our DFT code, with a search for lower electronic states, 2 runs (90 to 94 atoms): 33 to 64 s each on 16 vCPUs (AMD EPYC).", "RPBE single point on a slab in our DFT code, with a search for lower electronic states, 2 runs (90 to 94 atoms): 44 to 50 s each on 16 vCPUs (AMD EPYC, Intel Xeon).", "searches for saddles and their ends with a learned potential, and not DFT (94 atoms): 28 s on one shared H100.", "rev-vdW-DF2 force constants of an adsorbate by finite differences in our DFT code (94 atoms): 438 s on 16 vCPUs (AMD EPYC)."]}